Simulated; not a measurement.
{"formula": "Sc2ZnSe", "space_group": "Cmcm", "property": "Bader charges", "method": {"name": "r²SCAN, with Bader's analysis of the density", "program": "our DFT code", "known_error": "In our tests on over 100 crystals, our DFT code's and VASP's mean charges of an element differed by 0.01 e in the median, and by about 0.3 e at most, in perchlorates, where our DFT code's match a calculation with all the electrons."}, "notes": ["Sites are numbered by element in the order of the structure's list, and are given only where an element's atoms differ by 0.05 e or more.", "A Bader charge is not an oxidation state: in a salt it's usually smaller, and in an alloy it also counts how the atoms share the space.", "Our own script averages the atoms' charges, and gives any maximum of the density on a bond between two like atoms of a non-metal or metalloid to those atoms.", "Electrons between the atoms, as in an electride, count as an atom's unless the density has a maximum there."], "structure": {"cell": {"a": 3.811, "b": 21.263, "c": 3.92}, "sites": [["Sc", "4c", 0, 0.0673, 0.25], ["Sc", "4c", 0, 0.3233, 0.25], ["Zn", "4c", 0, 0.4599, 0.25], ["Se", "4c", 0, 0.1929, 0.25]], "relaxed_in": "r²SCAN", "starting_structure": "a calculated one from the Alexandria database"}, "values": {"mean_charges_e": {"Sc": 1.53, "Zn": -1.52, "Se": -1.53}, "charges_of_unlike_sites_e": {"Sc1": 1.48, "Sc2": 1.57}, "mean_basin_volumes_Å3": {"Sc": 12.3, "Zn": 25.8, "Se": 29.0}}, "ground_state": {"method": "r²SCAN", "program": "our DFT code", "energy_above_hull_meV_per_atom": 18, "magnetic_order": "none"}, "run_times": {"this_property": ["Our DFT code, r²SCAN single point with Bader charges (8 atoms, 640 k-points): 29 s on 4 vCPUs (AMD EPYC)."]}}